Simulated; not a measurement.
{"formula": "Sr2NiF7", "space_group": "P2_1/c", "property": "magnetic ground state among collinear orders", "method": {"name": "r²SCAN+U (U = 2.4 eV on Ni)", "program": "dft", "known_error": "On oxides and halides with a U in our tests, it told rightly whether a magnet has a net moment or is an antiferromagnet in 158 of 184, missed measured ordered moments by 0.3 μB on average, and gave an order to 10 of 11 that really have none. Its competing phases and elements may have used any of our builds. Put on one zero, their energies agreed within 0.13 meV per atom in nine of ten, but about one magnetic run in fifty ended in another state."}, "notes": ["The moments are spins alone, and a site's is that within a sphere whose radius is about 0.4 of its atom's shortest bond.", "A label such as F2 counts that element's sites, in the structure's order.", "In our tests on five chlorides and bromides, the gap in r²SCAN with a U was up to 1.5 eV too narrow. We have tested no fluoride, whose gap may be several eV too narrow."], "caution": "Some of these results are doubtful; see the notes after them.", "values": {"magnetic_order": "ferromagnetic", "kind_of_order_is_decided_in_this_method": false, "net_moment_μB_per_formula_unit": 1.0, "magnetisation_T": 0.087, "site_moments_μB": {"Ni": 0.91, "F2": 0.07, "F4": -0.04, "F7": 0.07}, "list_of_orders": [{"order": "parallel spins", "energy_meV_per_magnetic_atom": 0}, {"order": "spins opposed in half of the Ni–Ni pairs at 5.23 Å, all at 5.35 Å and none at 5.41 Å", "energy_meV_per_magnetic_atom": 0.1}, {"order": "spins opposed in all of the Ni–Ni pairs at 5.23 Å, all at 5.35 Å and none at 5.41 Å", "energy_meV_per_magnetic_atom": 0.1}, {"order": "spins opposed in all of the Ni–Ni pairs at 5.23 Å, none at 5.35 Å and none at 5.41 Å", "energy_meV_per_magnetic_atom": 0.1}]}, "structure": {"cell": {"a": 5.413, "b": 10.759, "c": 9.25, "beta": 92.78}, "sites": [["Sr", "4e", 0.2359, 0.0643, 0.1385], ["Sr", "4e", 0.2277, 0.6699, 0.0317], ["Ni", "4e", 0.2995, 0.1362, 0.7062], ["F", "4e", 0.0585, 0.2441, 0.7567], ["F", "4e", 0.0394, 0.4928, 0.1627], ["F", "4e", 0.1326, 0.6189, 0.5022], ["F", "4e", 0.2537, 0.1919, 0.5237], ["F", "4e", 0.3744, 0.0807, 0.8858], ["F", "4e", 0.4682, 0.5281, 0.858], ["F", "4e", 0.4524, 0.7271, 0.2678]], "relaxed_in": "r²SCAN+U (U = 2.4 eV on Ni)", "starting_structure": "a guess, made by putting other elements into another crystal's structure, and relaxing or resizing it with learned potentials"}, "ground_state": {"method": "r²SCAN+U", "program": "dft", "energy_above_hull_meV_per_atom": 1}, "notes_on_the_results": {"notes": ["By their coarse meshes of k-points, the list's energies can be several meV off.", "The lowest orders that were compared lie within 1 meV per magnetic atom of each other, so in this method the crystal would order only below about 10 K, if at all, unless other pairs of spins couple more strongly.", "The crystal's relaxation moved far from the starting structure.", "The magnetic order is undecided, since the lowest states are too close to rank with confidence. One of them has opposed spins and no net moment, and the values are for another.", "This is the lowest state found from 19 collinear starts. The list's distances and energies, per Ni, are from rougher runs with fewer k-points, on the structure relaxed from parallel spins. In the rougher runs, an opposed order at +0.2 meV per Ni has a gap in r²SCAN+U that is 0.17 eV wider than parallel spins'. The list leaves out further states, from +0.1 up.", "The electrons with a U may settle in several states, and this is the lowest that a search found in this cell. A run that starts from free atoms' orbitals, with high parallel spins, ends instead in another insulating state with moments of 2.2 μB. That lies 8 meV per atom above the lowest state that a search of the orbitals finds, with both on a starting guess that a learned potential had relaxed and DFT hadn't."]}}